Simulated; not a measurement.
{"material": "amorphous Ca₀.₆La₀.₄O₁.₂ on Si", "family": "amorphous insulators on silicon, germanium and other cubic channels", "design": {"channel": "Si", "host": "Ca", "guest": "La", "share": 0.4, "nitrogen": 0}, "what": "one periodic stack of amorphous Ca₀.₆La₀.₄O₁.₂ and Si(001), with two interfaces", "formula": "Ca30La20O76Si88", "method": "A stack is periodic, with two abrupt interfaces on Si(001), and has no native oxide, interlayer, hydrogen or fixed charge. The insulator has just enough extra anions to take the electrons of the faces' cut bonds. The insulator was melted and quenched between the faces by the learned potential PET-MAD, with every mass set to 25 u, under restraints that keep the channel whole, its back bonds free of anions, the anions apart and the film unpolarised. Then r²SCAN relaxed it for up to about eight steps at one k-point, with the channel's inner planes held, and lined up the two sides by the potentials at their atoms. The insulator's edges are medians over 6 cells of the glass alone, which PET-MAD quenched and r²SCAN relaxed. They are from PBE0 with 1/ε∞ of exact exchange, in one snapshot of PET-MAD's zero-point and 300 K vibrations. The channel's edges are HSE06's at r²SCAN's lattice, with the valence edge raised as spin–orbit coupling raises r²SCAN's. The code is our DFT code, but for the channel's lattice and spin–orbit shift and the glass's ε∞, which are VASP's.", "check_against_measurements": {"summary": "This method failed its check, against internal photoemission from one group on 12 channels and photoemission from seven groups on silicon. Between channels, a change in the insulator's conduction edge over the channel's valence edge was 0.68 eV off (root mean square), where 0.5 was allowed and predicting no change gives 0.70. A change of insulator was 0.69 eV off for electrons, against 0.64, and 0.87 for holes, against 0.92. Without silica, both were about twice as far off as predicting no change. Against internal photoemission, the conduction edges of insulators other than silica lay 0.5 eV too low on silicon, on average, and 0.5 eV too high on germanium. Barriers for holes were 0.7 eV too high on average, and Al₂O₃'s and HfO₂'s on silicon 0.9 to 2.3 eV too high. Nine of the alloy channels weren't compared, SiGe among them. The channel's gap, which the barrier for electrons subtracts, is unchecked, as are the density, the permittivity and the bonds.", "properties": {}}, "caveats": ["The potential feels no long-range field, and it sets where the ions near the interface end up, and so the interface's dipole. Melting eight pairs again in r²SCAN moved their mean barriers by up to 0.7 eV, and the standard errors leave that out.", "A stack has a gap if r²SCAN gives it over 0.3 eV at its one k-point. The others are averaged in, and the mean is unsound if they are the majority.", "By our own rule, a cell is partly crystallised if its cations' strongest Bragg peak is over half a perfect crystal's. Glassy ones have 0.15 to 0.4 of it, and some lie between.", "The hybrid's gaps of these glasses can miss those of real films by about 2 eV either way. Silica's is 9.9 eV against a measured 8.9 (Afanas'ev and Stesmans, 2000)."], "this_stack": {"electron_barrier_ev": 1.12, "hole_barrier_ev": 2.446, "r2scan_gap_at_one_k_point_ev": 1.006}, "mean_of_all_stacks": {"electron_barrier_ev": 1.303, "hole_barrier_ev": 2.262, "percent_with_a_gap": 100.0}, "partly_crystallised": false, "strongest_bragg_peak_of_the_cations": 0.499, "mean_atom_of_the_channel_faces": {"bonds_to_insulator_anions": 2.0, "bonds_to_insulator_cations": 0.0, "bonds_along_the_face": 0.0, "share_with_under_four_bonds": 0.0}, "largest_force_left_ev_angstrom": 0.312, "quench_ps": 13.8, "structure_from_learned_potential": {"lattice_angstrom": [[10.88, 0.0, 0.0], [0.0, 10.88, 0.0], [0.0, 0.0, 33.418]], "sites_fractional": [["Si", 0.0219, 0.0222, 0.4075], ["Si", 0.2276, 0.2386, 0.4057], ["Si", 0.9856, 0.4863, 0.4042], ["Si", 0.2772, 0.7728, 0.4091], ["Si", 0.4921, 0.9765, 0.4087], ["Si", 0.7776, 0.2819, 0.4094], ["Si", 0.5325, 0.5253, 0.4096], ["Si", 0.7375, 0.7364, 0.4119], ["Si", 0.1236, 0.3759, 0.3639], ["Si", 0.3813, 0.1273, 0.3693], ["Si", 0.129, 0.8757, 0.3683], ["Si", 0.3825, 0.6271, 0.3686], ["Si", 0.6344, 0.3832, 0.3674], ["Si", 0.8765, 0.1303, 0.3683], ["Si", 0.6301, 0.8711, 0.3675], ["Si", 0.8722, 0.6293, 0.3675], ["Si", 0.9992, 0.2491, 0.3247], ["Si", 0.2536, 0.0026, 0.3268], ["Si", 0.0018, 0.7517, 0.3271], ["Si", 0.2542, 0.5039, 0.3265], ["Si", 0.5044, 0.2537, 0.3276], ["Si", 0.7515, 0.0022, 0.3272], ["Si", 0.5021, 0.7514, 0.3257], ["Si", 0.7534, 0.5045, 0.325], ["Si", 0.125, 0.125, 0.2849], ["Si", 0.375, 0.375, 0.2849], ["Si", 0.125, 0.625, 0.2849], ["Si", 0.375, 0.875, 0.2849], ["Si", 0.625, 0.125, 0.2849], ["Si", 0.875, 0.375, 0.2849], ["Si", 0.625, 0.625, 0.2849], ["Si", 0.875, 0.875, 0.2849], ["Si", 0.0, 0.0, 0.2442], ["Si", 0.25, 0.25, 0.2442], ["Si", 0.0, 0.5, 0.2442], ["Si", 0.25, 0.75, 0.2442], ["Si", 0.5, 0.0, 0.2442], ["Si", 0.75, 0.25, 0.2442], ["Si", 0.5, 0.5, 0.2442], ["Si", 0.75, 0.75, 0.2442], ["Si", 0.125, 0.375, 0.2035], ["Si", 0.375, 0.125, 0.2035], ["Si", 0.125, 0.875, 0.2035], ["Si", 0.375, 0.625, 0.2035], ["Si", 0.625, 0.375, 0.2035], ["Si", 0.875, 0.125, 0.2035], ["Si", 0.625, 0.875, 0.2035], ["Si", 0.875, 0.625, 0.2035], ["Si", 0.0, 0.25, 0.1628], ["Si", 0.25, 0.0, 0.1628], ["Si", 0.0, 0.75, 0.1628], ["Si", 0.25, 0.5, 0.1628], ["Si", 0.5, 0.25, 0.1628], ["Si", 0.75, 0.0, 0.1628], ["Si", 0.5, 0.75, 0.1628], ["Si", 0.75, 0.5, 0.1628], ["Si", 0.125, 0.125, 0.1221], ["Si", 0.375, 0.375, 0.1221], ["Si", 0.125, 0.625, 0.1221], ["Si", 0.375, 0.875, 0.1221], ["Si", 0.625, 0.125, 0.1221], ["Si", 0.875, 0.375, 0.1221], ["Si", 0.625, 0.625, 0.1221], ["Si", 0.875, 0.875, 0.1221], ["Si", 0.0037, 0.9957, 0.0826], ["Si", 0.2498, 0.2509, 0.0829], ["Si", 0.9998, 0.5014, 0.0786], ["Si", 0.2508, 0.7481, 0.0797], ["Si", 0.5056, 0.9941, 0.0808], ["Si", 0.7529, 0.2478, 0.0816], ["Si", 0.4981, 0.5029, 0.0818], ["Si", 0.7549, 0.7455, 0.079], ["Si", 0.1251, 0.3687, 0.0399], ["Si", 0.3809, 0.1286, 0.0447], ["Si", 0.1272, 0.8767, 0.0397], ["Si", 0.3737, 0.622, 0.0376], ["Si", 0.6321, 0.3819, 0.0436], ["Si", 0.8766, 0.1155, 0.0424], ["Si", 0.6266, 0.8677, 0.0376], ["Si", 0.8843, 0.6276, 0.0336], ["Si", 0.0184, 0.218, 0.0022], ["Si", 0.2421, 0.026, 0.0044], ["Si", 0.9961, 0.7783, 0.9917], ["Si", 0.2708, 0.4682, 0.9988], ["Si", 0.4931, 0.2681, 0.0065], ["Si", 0.7749, 0.9755, 0.9999], ["Si", 0.5169, 0.7257, 0.9955], ["Si", 0.7323, 0.5143, 0.9977], ["O", 0.8049, 0.2458, 0.6996], ["Ca", 0.793, 0.9529, 0.5799], ["La", 0.2126, 0.9648, 0.5857], ["O", 0.1875, 0.15, 0.7018], ["Ca", 0.2815, 0.2872, 0.5452], ["O", 0.2785, 0.8746, 0.8846], ["O", 0.6244, 0.0382, 0.6093], ["La", 0.952, 0.1135, 0.835], ["O", 0.9806, 0.6307, 0.53], ["O", 0.0557, 0.5473, 0.4422], ["O", 0.2929, 0.5301, 0.7736], ["O", 0.5905, 0.4, 0.8804], ["O", 0.4244, 0.8824, 0.56], ["Ca", 0.8109, 0.419, 0.6568], ["Ca", 0.1456, 0.0761, 0.4884], ["La", 0.6062, 0.3035, 0.735], ["Ca", 0.5246, 0.061, 0.549], ["O", 0.9563, 0.5569, 0.629], ["Ca", 0.7752, 0.4165, 0.8385], ["La", 0.2972, 0.7853, 0.8064], ["O", 0.1152, 0.1613, 0.8812], ["Ca", 0.1328, 0.4597, 0.8205], ["O", 0.4727, 0.4601, 0.4483], ["O", 0.2257, 0.4962, 0.9531], ["O", 0.2687, 0.3, 0.4478], ["O", 0.2493, 0.2298, 0.6102], ["O", 0.4342, 0.1429, 0.8801], ["Ca", 0.7504, 0.2409, 0.94], ["O", 0.9811, 0.981, 0.4524], ["O", 0.1603, 0.8747, 0.5227], ["Ca", 0.6749, 0.3029, 0.5605], ["Ca", 0.6977, 0.0854, 0.6692], ["Ca", 0.1586, 0.6544, 0.5658], ["O", 0.6254, 0.6205, 0.9863], ["O", 0.7459, 0.0868, 0.5317], ["O", 0.2743, 0.5618, 0.6236], ["O", 0.5523, 0.0181, 0.4511], ["O", 0.3171, 0.9946, 0.7915], ["O", 0.8886, 0.3805, 0.4239], ["Ca", 0.2719, 0.3244, 0.7385], ["Ca", 0.4869, 0.6081, 0.7318], ["Ca", 0.3623, 0.1441, 0.6622], ["O", 0.6622, 0.9746, 0.7863], ["O", 0.9498, 0.2807, 0.6265], ["O", 0.9659, 0.4554, 0.868], ["Ca", 0.7655, 0.0222, 0.4675], ["La", 0.6161, 0.1261, 0.8355], ["Ca", 0.0211, 0.7632, 0.4779], ["La", 0.9273, 0.7708, 0.6471], ["O", 0.3016, 0.9808, 0.9628], ["O", 0.6072, 0.9397, 0.8711], ["O", 0.7871, 0.1483, 0.8788], ["La", 0.9487, 0.7062, 0.8553], ["O", 0.9803, 0.0458, 0.7696], ["O", 0.8496, 0.385, 0.5443], ["O", 0.9574, 0.2631, 0.9605], ["La", 0.2848, 0.6755, 0.9072], ["La", 0.4819, 0.2341, 0.4665], ["O", 0.7962, 0.2572, 0.7978], ["O", 0.5501, 0.2229, 0.9644], ["Ca", 0.4885, 0.9702, 0.7508], ["O", 0.2382, 0.7251, 0.4533], ["O", 0.6637, 0.4441, 0.6093], ["O", 0.4816, 0.7673, 0.7739], ["O", 0.1015, 0.4139, 0.7045], ["La", 0.083, 0.3591, 0.9112], ["O", 0.135, 0.2653, 0.7922], ["Ca", 0.2786, 0.7634, 0.6638], ["La", 0.6335, 0.7795, 0.8257], ["La", 0.0059, 0.4292, 0.5032], ["Ca", 0.8462, 0.9026, 0.7497], ["O", 0.1304, 0.1269, 0.4187], ["O", 0.2107, 0.7912, 0.7352], ["O", 0.6309, 0.6327, 0.4237], ["O", 0.9196, 0.7098, 0.7151], ["O", 0.7552, 0.4539, 0.9545], ["O", 0.4714, 0.7565, 0.9503], ["Ca", 0.1663, 0.9995, 0.7456], ["La", 0.0944, 0.6068, 0.734], ["O", 0.7226, 0.0376, 0.96], ["La", 0.1287, 0.4108, 0.6348], ["O", 0.8607, 0.9627, 0.682], ["O", 0.4634, 0.2706, 0.7927], ["O", 0.344, 0.9458, 0.6419], ["O", 0.6645, 0.4951, 0.7073], ["Ca", 0.7909, 0.5924, 0.7537], ["O", 0.3454, 0.0888, 0.5055], ["O", 0.4969, 0.2732, 0.5318], ["O", 0.9651, 0.9218, 0.8722], ["O", 0.0873, 0.231, 0.5246], ["O", 0.6384, 0.5299, 0.7971], ["O", 0.7599, 0.7153, 0.8852], ["O", 0.882, 0.8784, 0.9811], ["O", 0.3792, 0.8811, 0.4222], ["Ca", 0.8243, 0.5778, 0.5746], ["O", 0.3824, 0.3651, 0.99], ["O", 0.4736, 0.6924, 0.6699], ["O", 0.2747, 0.3913, 0.8694], ["O", 0.4533, 0.6542, 0.8649], ["O", 0.1619, 0.6598, 0.8476], ["O", 0.7122, 0.2248, 0.4482], ["O", 0.7997, 0.8009, 0.4499], ["Ca", 0.2714, 0.5141, 0.4621], ["La", 0.4831, 0.5003, 0.6415], ["La", 0.9596, 0.2836, 0.7505], ["Ca", 0.6271, 0.5938, 0.9146], ["Ca", 0.2871, 0.1712, 0.8302], ["La", 0.0016, 0.1157, 0.6622], ["O", 0.5332, 0.1171, 0.706], ["Ca", 0.5262, 0.8516, 0.6186], ["La", 0.425, 0.3147, 0.9142], ["O", 0.0685, 0.7601, 0.9495], ["O", 0.4282, 0.3748, 0.696], ["La", 0.125, 0.9756, 0.917], ["O", 0.7591, 0.766, 0.604], ["O", 0.983, 0.0233, 0.6008], ["O", 0.1286, 0.1197, 0.9872], ["Ca", 0.7798, 0.9289, 0.9063], ["Ca", 0.4544, 0.9583, 0.916], ["O", 0.1279, 0.7973, 0.6181], ["Ca", 0.9344, 0.197, 0.5642], ["Ca", 0.3539, 0.8735, 0.4973], ["O", 0.9644, 0.494, 0.7766], ["O", 0.2102, 0.4817, 0.5254], ["La", 0.4518, 0.4722, 0.8232], ["O", 0.8334, 0.7497, 0.7998]]}, "structure_after_r2scan": {"lattice_angstrom": [[10.88, 0.0, 0.0], [0.0, 10.88, 0.0], [0.0, 0.0, 33.418]], "sites_fractional": [["Si", 0.0151, 0.0253, 0.4066], ["Si", 0.2247, 0.2386, 0.4039], ["Si", 0.9816, 0.4872, 0.4023], ["Si", 0.2723, 0.7766, 0.4081], ["Si", 0.4846, 0.9799, 0.4058], ["Si", 0.7723, 0.2832, 0.409], ["Si", 0.5272, 0.5262, 0.4096], ["Si", 0.7317, 0.7371, 0.411], ["Si", 0.1208, 0.3769, 0.3627], ["Si", 0.3762, 0.1285, 0.3673], ["Si", 0.1238, 0.8779, 0.3679], ["Si", 0.3785, 0.6288, 0.3684], ["Si", 0.6294, 0.3844, 0.3674], ["Si", 0.8708, 0.1319, 0.3676], ["Si", 0.625, 0.8717, 0.3665], ["Si", 0.8683, 0.6309, 0.3667], ["Si", 0.9972, 0.2478, 0.3242], ["Si", 0.2507, 0.0015, 0.326], ["Si", 0.0003, 0.751, 0.3265], ["Si", 0.2535, 0.5036, 0.326], ["Si", 0.5034, 0.2536, 0.3269], ["Si", 0.7495, 0.0009, 0.3266], ["Si", 0.5004, 0.7499, 0.3252], ["Si", 0.7513, 0.5033, 0.3248], ["Si", 0.125, 0.125, 0.2849], ["Si", 0.375, 0.375, 0.2849], ["Si", 0.125, 0.625, 0.2849], ["Si", 0.375, 0.875, 0.2849], ["Si", 0.625, 0.125, 0.2849], ["Si", 0.875, 0.375, 0.2849], ["Si", 0.625, 0.625, 0.2849], ["Si", 0.875, 0.875, 0.2849], ["Si", 0.0, 0.0, 0.2442], ["Si", 0.25, 0.25, 0.2442], ["Si", 0.0, 0.5, 0.2442], ["Si", 0.25, 0.75, 0.2442], ["Si", 0.5, 0.0, 0.2442], ["Si", 0.75, 0.25, 0.2442], ["Si", 0.5, 0.5, 0.2442], ["Si", 0.75, 0.75, 0.2442], ["Si", 0.125, 0.375, 0.2035], ["Si", 0.375, 0.125, 0.2035], ["Si", 0.125, 0.875, 0.2035], ["Si", 0.375, 0.625, 0.2035], ["Si", 0.625, 0.375, 0.2035], ["Si", 0.875, 0.125, 0.2035], ["Si", 0.625, 0.875, 0.2035], ["Si", 0.875, 0.625, 0.2035], ["Si", 0.0, 0.25, 0.1628], ["Si", 0.25, 0.0, 0.1628], ["Si", 0.0, 0.75, 0.1628], ["Si", 0.25, 0.5, 0.1628], ["Si", 0.5, 0.25, 0.1628], ["Si", 0.75, 0.0, 0.1628], ["Si", 0.5, 0.75, 0.1628], ["Si", 0.75, 0.5, 0.1628], ["Si", 0.125, 0.125, 0.1221], ["Si", 0.375, 0.375, 0.1221], ["Si", 0.125, 0.625, 0.1221], ["Si", 0.375, 0.875, 0.1221], ["Si", 0.625, 0.125, 0.1221], ["Si", 0.875, 0.375, 0.1221], ["Si", 0.625, 0.625, 0.1221], ["Si", 0.875, 0.875, 0.1221], ["Si", 0.0032, 0.9956, 0.0835], ["Si", 0.2487, 0.2516, 0.0826], ["Si", 0.9979, 0.5027, 0.0793], ["Si", 0.2498, 0.7496, 0.0807], ["Si", 0.5043, 0.9956, 0.0807], ["Si", 0.7507, 0.2495, 0.0822], ["Si", 0.4985, 0.5029, 0.0817], ["Si", 0.7519, 0.7473, 0.0789], ["Si", 0.1211, 0.3711, 0.0403], ["Si", 0.3786, 0.1278, 0.0439], ["Si", 0.1258, 0.8765, 0.0407], ["Si", 0.3721, 0.6254, 0.0389], ["Si", 0.6313, 0.381, 0.0427], ["Si", 0.8732, 0.1151, 0.0447], ["Si", 0.6231, 0.8693, 0.0368], ["Si", 0.8818, 0.629, 0.0342], ["Si", 0.0115, 0.2177, 0.0045], ["Si", 0.2356, 0.0256, 0.0046], ["Si", 0.9943, 0.7795, 0.9934], ["Si", 0.2678, 0.4749, 0.001], ["Si", 0.4878, 0.2704, 0.0061], ["Si", 0.7757, 0.9775, 0.0008], ["Si", 0.5104, 0.7268, 0.995], ["Si", 0.7301, 0.518, 0.9976], ["O", 0.7492, 0.2867, 0.7071], ["Ca", 0.7605, 0.9553, 0.5772], ["La", 0.18, 0.9594, 0.5838], ["O", 0.1619, 0.1623, 0.707], ["Ca", 0.262, 0.3297, 0.5534], ["O", 0.2402, 0.8889, 0.8842], ["O", 0.599, 0.0397, 0.6114], ["La", 0.9245, 0.1709, 0.843], ["O", 0.9561, 0.6263, 0.5271], ["O", 0.0502, 0.5476, 0.4405], ["O", 0.2588, 0.5512, 0.7728], ["O", 0.5529, 0.4377, 0.8811], ["O", 0.3848, 0.8867, 0.5641], ["Ca", 0.7898, 0.4449, 0.6603], ["Ca", 0.1412, 0.092, 0.4865], ["La", 0.5543, 0.3243, 0.733], ["Ca", 0.4922, 0.0644, 0.5503], ["O", 0.962, 0.5509, 0.6188], ["Ca", 0.7526, 0.4643, 0.8362], ["La", 0.261, 0.8076, 0.8096], ["O", 0.0994, 0.1808, 0.888], ["Ca", 0.0938, 0.4725, 0.8247], ["O", 0.4665, 0.462, 0.4483], ["O", 0.2277, 0.5059, 0.9547], ["O", 0.2653, 0.298, 0.4463], ["O", 0.1675, 0.2034, 0.6133], ["O", 0.4099, 0.164, 0.8805], ["Ca", 0.7384, 0.2478, 0.943], ["O", 0.972, 0.9888, 0.4514], ["O", 0.1371, 0.8927, 0.5197], ["Ca", 0.6601, 0.2932, 0.5619], ["Ca", 0.6827, 0.117, 0.6667], ["Ca", 0.1211, 0.6242, 0.571], ["O", 0.6214, 0.6228, 0.9868], ["O", 0.6921, 0.0783, 0.529], ["O", 0.2604, 0.4818, 0.6064], ["O", 0.5512, 0.03, 0.4454], ["O", 0.276, 0.0179, 0.7961], ["O", 0.8848, 0.3819, 0.4222], ["Ca", 0.2335, 0.3399, 0.7433], ["Ca", 0.4323, 0.6318, 0.7317], ["Ca", 0.3283, 0.1649, 0.6639], ["O", 0.6119, 0.0079, 0.7859], ["O", 0.9176, 0.2724, 0.6412], ["O", 0.9405, 0.4093, 0.8677], ["Ca", 0.7516, 0.0249, 0.4666], ["La", 0.5872, 0.1526, 0.8364], ["Ca", 0.0088, 0.7669, 0.4777], ["La", 0.9022, 0.77, 0.645], ["O", 0.2844, 0.9789, 0.9618], ["O", 0.577, 0.9506, 0.8691], ["O", 0.7515, 0.1563, 0.8823], ["La", 0.9167, 0.7567, 0.8424], ["O", 0.9268, 0.0906, 0.7759], ["O", 0.8407, 0.3728, 0.5474], ["O", 0.9442, 0.257, 0.963], ["La", 0.2511, 0.6883, 0.9076], ["La", 0.4734, 0.2331, 0.4695], ["O", 0.7512, 0.2886, 0.8029], ["O", 0.5374, 0.2302, 0.9624], ["Ca", 0.4393, 0.0081, 0.7516], ["O", 0.2292, 0.7294, 0.452], ["O", 0.643, 0.4392, 0.6122], ["O", 0.4357, 0.8031, 0.7681], ["O", 0.0638, 0.431, 0.7142], ["La", 0.0607, 0.377, 0.9185], ["O", 0.0992, 0.2808, 0.7957], ["Ca", 0.2348, 0.8101, 0.6762], ["La", 0.5904, 0.7993, 0.8207], ["La", 0.9858, 0.4267, 0.4999], ["Ca", 0.7874, 0.9646, 0.752], ["O", 0.1255, 0.1287, 0.4165], ["O", 0.137, 0.8245, 0.7406], ["O", 0.6279, 0.6318, 0.4236], ["O", 0.8766, 0.6393, 0.6997], ["O", 0.7563, 0.4638, 0.9534], ["O", 0.4639, 0.7515, 0.9489], ["Ca", 0.115, 0.0362, 0.7567], ["La", 0.0438, 0.6239, 0.7414], ["O", 0.7238, 0.0446, 0.9617], ["La", 0.1054, 0.4025, 0.645], ["O", 0.8354, 0.9763, 0.6849], ["O", 0.4171, 0.2891, 0.7912], ["O", 0.3066, 0.9688, 0.6463], ["O", 0.5953, 0.52, 0.7043], ["Ca", 0.7369, 0.6147, 0.7483], ["O", 0.3441, 0.0776, 0.4994], ["O", 0.4697, 0.2768, 0.5371], ["O", 0.9365, 0.9509, 0.8715], ["O", 0.0838, 0.2435, 0.5251], ["O", 0.5938, 0.5658, 0.795], ["O", 0.7383, 0.7135, 0.8741], ["O", 0.8846, 0.8831, 0.9817], ["O", 0.3762, 0.8822, 0.4214], ["Ca", 0.8079, 0.5715, 0.571], ["O", 0.3784, 0.3716, 0.9921], ["O", 0.4065, 0.7015, 0.6678], ["O", 0.2484, 0.4205, 0.8717], ["O", 0.4008, 0.6936, 0.8542], ["O", 0.1141, 0.6744, 0.8478], ["O", 0.7113, 0.2313, 0.4493], ["O", 0.7937, 0.802, 0.449], ["Ca", 0.2602, 0.516, 0.4593], ["La", 0.4573, 0.507, 0.6408], ["La", 0.9096, 0.3044, 0.7529], ["Ca", 0.6218, 0.607, 0.9164], ["Ca", 0.2559, 0.1919, 0.8346], ["La", 0.0042, 0.0956, 0.6609], ["O", 0.5078, 0.1353, 0.7028], ["Ca", 0.477, 0.87, 0.6238], ["La", 0.4027, 0.3362, 0.9164], ["O", 0.0662, 0.7575, 0.9511], ["O", 0.3684, 0.3736, 0.6893], ["La", 0.093, 0.99, 0.9202], ["O", 0.7522, 0.7592, 0.6009], ["O", 0.9508, 0.0161, 0.5986], ["O", 0.1217, 0.121, 0.9891], ["Ca", 0.7488, 0.9511, 0.9035], ["Ca", 0.4216, 0.9706, 0.9118], ["O", 0.1096, 0.7921, 0.623], ["Ca", 0.9563, 0.2158, 0.574], ["Ca", 0.332, 0.8703, 0.4975], ["O", 0.9075, 0.5273, 0.7861], ["O", 0.1855, 0.4921, 0.52], ["La", 0.4159, 0.4928, 0.8239], ["O", 0.7919, 0.7865, 0.7864]]}, "definitions": "The barrier for holes is the channel's valence edge less the insulator's, and that for electrons is the insulator's conduction edge less the channel's. By our own rule, the glass's valence edge passes over one filled level for every 20 anions, which in oxides usually puts it 0.2 to 0.7 eV under the highest, and with nitrogen can put it further. Its conduction edge passes over up to as many empty levels that are spread over fewer than ten atoms.", "run_times": ["r²SCAN and HSE06 on the channel's crystal in our DFT code (8 atoms): 26 s on 16 vCPUs (Intel Xeon).", "melt, quench and vibrations of the glass with PET-MAD, 6 runs (99 atoms): 1,885 to 1,964 s each on 4 vCPUs (AMD EPYC).", "r²SCAN relaxation of the glass in our DFT code, 6 runs (99 atoms): 185 to 927 s each on 16 vCPUs (AMD EPYC, Intel Xeon).", "levels of the glass in our DFT code, once with HSE06 and twice with dielectric-dependent PBE0, 6 runs (99 atoms): 221 to 698 s each on 16 vCPUs (AMD EPYC).", "melt and quench of the insulator on the channel with PET-MAD, 10 runs (214 atoms): 634 to 1,375 s each on 16 vCPUs (AMD EPYC, Intel Xeon).", "r²SCAN relaxation of the stack in our DFT code, 10 runs (214 atoms): 192 to 502 s each on 16 vCPUs (AMD EPYC, Intel Xeon)."]}